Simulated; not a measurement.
{"formula": "Cs3Rb3ZnCoO5", "space_group": "Cm", "property": "refractive index and optical absorption", "method": {"name": "r²SCAN+U by independent particles, moved to HSE06's gap, without excitons, local fields, phonons or spin–orbit coupling", "program": "dft", "known_error": "We have no test on magnets, and in our tests on 54 other crystals with direct gaps over 1.2 eV, it missed the refractive index measured below the gap by 3% on average."}, "notes": ["In a magnet one shift for all transitions is crude, and those within an ion's own shell, which colour many such crystals, are missing.", "The onsets share the error of HSE06's gap. In our tests on 44 magnetic insulators of 3d metals, HSE06 missed the measured gap, mostly an edge of absorption, by 0.7 eV on average, and was usually too wide.", "The remaining notes are on the crystal's structure and ground state.", "In our tests on oxides, the gap in r²SCAN with a U missed measured ones by 0.5 eV on average, and was about as often too wide as too narrow.", "r²SCAN+U can choose the wrong magnetic order, or give one to a crystal that really has none."], "caution": "The crystal's structure or ground state is in some doubt; see the notes after the results.", "structure": {"cell": {"a": 7.341, "b": 12.038, "c": 7.034, "beta": 95.87}, "sites": [["Cs", "2a", 0, 0, 0], ["Cs", "4b", 0.1264, 0.2955, 0.7894], ["Rb", "2a", 0.2673, 0, 0.6018], ["Rb", "4b", 0.1426, 0.2661, 0.3012], ["Zn", "2a", 0.8258, 0, 0.4876], ["Co", "2a", 0.4245, 0, 0.1381], ["O", "2a", 0.5743, 0, 0.3833], ["O", "4b", 0.341, 0.134, 0.0413], ["O", "4b", 0.4451, 0.3647, 0.5509]], "relaxed_in": "r²SCAN+U (U = 2.3 eV on Co)", "starting_structure": "a calculated one from the Open Quantum Materials Database"}, "values": {"refractive_index_at_long_wavelengths": 1.82, "electronic_permittivity": 3.33, "refractive_index_at_589_nm": 1.89, "refractive_index_at_589_nm_by_polarisation": {"at 28° from c": 1.84, "along b": 1.89, "at 34° from a": 1.93}, "birefringence_at_long_wavelengths": 0.059, "birefringence_at_589_nm": 0.082, "abbe_number": null, "onset_of_direct_absorption_at_1_per_μm_eV": 2.97, "onset_above_band_gap_eV": 0.46, "onset_of_direct_absorption_at_10_per_μm_eV": 3.91, "direct_absorption_at_589_nm_per_μm": 0, "efficiency_of_an_ideal_solar_cell_0.5_μm_thick_by_direct_absorption_percent": 4.3}, "ground_state": {"method": "r²SCAN+U", "program": "dft", "energy_above_hull_meV_per_atom": 7, "magnetic_order": "ferromagnetic", "kind_of_order_is_decided_in_this_method": false}, "notes_on_the_results": {"notes": ["Every transition is moved up by 0.69 eV, which makes the least direct gap 2.72 eV, as in HSE06. The band gap in HSE06 is 2.51 eV, and without a phonon or the flip of a spin nothing is absorbed between the two.", "The transition across r²SCAN+U's least direct gap, at Γ, is forbidden or nearly so: its Kane energy 2|p|²/m is under 0.01 eV. The first transition at that point whose mean Kane energy is 1 eV or more lies 2.04 eV higher.", "Some polarisation reaches 1 per μm at 2.85 eV, and at 3.60 eV all of them do, a spread of 0.75 eV. The first polarisation lies at 45° from a and the last at 33° from c, 83° apart.", "Up to 10 eV, the mean ε₂, smoothed by 0.1 eV, has a peak of 2.8 at 5.8 eV.", "The mean index rises by 0.0594 from 656 to 486 nm, for an Abbe number of 15.0, which doesn't count, since the crystal absorbs at or near those wavelengths.", "Sunlight (AM1.5G) offers 6.1 mA/cm² above the band gap of 2.51 eV, of which a film 500 nm thick on a mirror, with no reflection at its front, absorbs 2.1 by direct transitions. With only the radiative loss of a perfect absorber with that gap, a film's efficiency would be 4.3%.", "The remaining notes are on the crystal's structure and ground state.", "The magnetic order is undecided, since the lowest states are too close to rank with confidence. The spins lie 7.0 Å or more apart and hardly couple, so they would be paramagnetic at all but the lowest temperatures.", "The gap depends on the order: in r²SCAN+U and on the same k-points, another state, with opposed spins and no net moment, has a gap that is 0.11 eV wider."]}, "run_times": {"this_property": ["HSE06 single point with band energies (13 atoms, 3×3×3 k-mesh, bands at 5 k-points, spin-polarised): 67 s on 16 vCPUs (Intel Xeon).", "r²SCAN+U single point with independent-particle optics (13 atoms, 128 k-points, 64-point k-mesh for the optics, 121 bands, k·p interpolation between the k-points, spin-polarised): 96 s on 16 vCPUs (Intel Xeon).", "r²SCAN+U single point with independent-particle optics (13 atoms, 128 k-points, 1 k-point for the optics, 28 empty bands, spin-polarised): 81 s on 16 vCPUs (Intel Xeon).", "Together these used 65 vCPU-minutes."]}}